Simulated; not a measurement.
{"formula": "Zn(C2NF3)2(AsF6)2", "space_group": "P2_1/c", "property": "one free layer's structure and bands, and the energy to peel it off the crystal", "method": {"name": "r²SCAN+rVV10, with HSE06 for the gap that is marked so", "program": "dft", "known_error": "In our tests its exfoliation energies lay within the wide scatter of measurements for three crystals and 35% under the one measurement for a fourth, the gaps of 11 monolayers were on average a fifth narrower than tunnelling spectra give on a substrate (which itself narrows them), and the ionisation energies of three dichalcogenides were within 0.15 eV of the usual values on a substrate, so that with the narrow gaps their affinities came out 0.4 to 0.6 eV too large, while wide-gap BN's ionisation energy was 1.5 eV too small. Those tests were all without HSE06."}, "notes": ["The layer's values leave out spin–orbit coupling.", "The shortest contact between the crystal's layers is F–F.", "The layer was relaxed with about 14 Å of vacuum between its images, keeping its symmetry, and wasn't tested for distortions or unstable vibrations. Its cell is converged to about 0.3% by its stress, with any steps made between relaxations in fixed cells.", "The space group and the ground state are the bulk crystal's, as are the sizes of the errors in the later notes, though their warnings about the method hold for the layer too.", "The remaining notes are on the crystal's structure and ground state.", "The gap of a halide in r²SCAN+rVV10 is typically 25 to 35% too narrow, by our tests."], "caution": "Some of these results are doubtful; see the notes after them.", "structure": {"free_layer": {"layer_group_in_its_standard_setting": "p2_1/b11", "cell": {"a": 6.181, "b": 10.513, "gamma": 90.0}, "columns": ["element", "x", "y", "height_Å"], "atoms": [["Zn", 0.0, 0.0, 0.0], ["Zn", 0.5, 0.5, 0.0], ["C", 0.7465, 0.9555, -4.258], ["C", 0.7535, 0.4555, -4.258], ["C", 0.7044, 0.479, -2.814], ["C", 0.7956, 0.979, -2.814], ["C", 0.2044, 0.021, 2.814], ["C", 0.2956, 0.521, 2.814], ["C", 0.2465, 0.5445, 4.258], ["C", 0.2535, 0.0445, 4.258], ["As", 0.2471, 0.747, -2.004], ["As", 0.2529, 0.247, -2.004], ["As", 0.7471, 0.753, 2.004], ["As", 0.7529, 0.253, 2.004], ["N", 0.6589, 0.4989, -1.728], ["N", 0.8411, 0.9989, -1.728], ["N", 0.1589, 0.0011, 1.728], ["N", 0.3411, 0.5011, 1.728], ["F", 0.6056, 0.5145, -4.994], ["F", 0.8944, 0.0145, -4.994], ["F", 0.5525, 0.0009, -4.549], ["F", 0.9475, 0.5009, -4.549], ["F", 0.7474, 0.3318, -4.51], ["F", 0.7526, 0.8318, -4.51], ["F", 0.1964, 0.8488, -3.311], ["F", 0.3036, 0.3488, -3.311], ["F", 0.2273, 0.1172, -3.027], ["F", 0.2727, 0.6172, -3.027], ["F", 0.5206, 0.7772, -2.083], ["F", 0.9794, 0.2772, -2.083], ["F", 0.5244, 0.2197, -1.778], ["F", 0.9756, 0.7197, -1.778], ["F", 0.2279, 0.8766, -0.842], ["F", 0.2721, 0.3766, -0.842], ["F", 0.2025, 0.1484, -0.577], ["F", 0.2975, 0.6484, -0.577], ["F", 0.7025, 0.3516, 0.577], ["F", 0.7975, 0.8516, 0.577], ["F", 0.7279, 0.6234, 0.842], ["F", 0.7721, 0.1234, 0.842], ["F", 0.0244, 0.2803, 1.778], ["F", 0.4756, 0.7803, 1.778], ["F", 0.0206, 0.7228, 2.083], ["F", 0.4794, 0.2228, 2.083], ["F", 0.7273, 0.3828, 3.027], ["F", 0.7727, 0.8828, 3.027], ["F", 0.6964, 0.6512, 3.311], ["F", 0.8036, 0.1512, 3.311], ["F", 0.2474, 0.1682, 4.51], ["F", 0.2526, 0.6682, 4.51], ["F", 0.0525, 0.4991, 4.549], ["F", 0.4475, 0.9991, 4.549], ["F", 0.1056, 0.9855, 4.994], ["F", 0.3944, 0.4855, 4.994]], "relaxed_in": "r²SCAN+rVV10"}, "bulk_crystal": {"cell": {"a": 10.945, "b": 6.428, "c": 10.304, "beta": 103.04}, "sites": [["Zn", "2a", 0, 0, 0], ["C", "4e", 0.2604, 0.2073, 0.0823], ["C", "4e", 0.3954, 0.2395, 0.6378], ["As", "4e", 0.1912, 0.7544, 0.2989], ["N", "4e", 0.1594, 0.1581, 0.0385], ["F", "4e", 0.0546, 0.688, 0.3583], ["F", "4e", 0.0869, 0.7227, 0.6384], ["F", "4e", 0.1628, 0.4887, 0.8278], ["F", "4e", 0.2065, 0.4951, 0.263], ["F", "4e", 0.2823, 0.7233, 0.4562], ["F", "4e", 0.3165, 0.6786, 0.7326], ["F", "4e", 0.4189, 0.0513, 0.5976], ["F", "4e", 0.4193, 0.2461, 0.7695], ["F", "4e", 0.4655, 0.1217, 0.093]], "relaxed_in": "r²SCAN+rVV10", "starting_structure": "a calculated one from the Materials Cloud three-dimensional crystals database, as copied in the data set Massive Atomic Diversity"}}, "values": {"exfoliation_energy_meV_per_Å2": 11.7, "exfoliation_energy_meV_per_atom": 14, "layer_band_gap_eV": 6.45, "layer_gap_is_direct": true, "layer_valence_top_at": "Γ", "layer_conduction_bottom_at": "Γ", "layer_band_gap_hse06_eV": 8.16, "layer_ionisation_energy_eV": 9.59, "layer_electron_affinity_eV": 3.14, "layer_magnetic_order": "none", "layer_thickness_between_outermost_nuclei_Å": 9.99, "layer_strain_when_freed_percent": {"least": -3.8, "greatest": 2.0}, "layer_spacing_in_the_crystal_Å": 10.66, "shortest_contact_between_layers_Å": 2.71}, "ground_state": {"method": "r²SCAN+rVV10", "program": "dft", "energy_above_hull_meV_per_atom": 150, "magnetic_order": "none"}, "notes_on_the_results": {"notes": ["Where the edges lie is less sure than the gap, since other valleys may come close.", "In HSE06, by the DFT code, at the same positions and without spin–orbit coupling, the layer's gap is 8.16 eV, direct or nearly so. The crystal's gap in HSE06 is 8.18 eV."]}, "run_times": {"this_property": ["r²SCAN+rVV10 single point, 8 runs (54 atoms): from 11 s to 22 s (both of those: 36 k-points) on 16 vCPUs (AMD EPYC), summing to 2.1 min.", "r²SCAN+rVV10 relaxation in a fixed cell, 7 runs (54 atoms, 12 k-points, cell with vacuum): from 28 s (7 steps) to 60 s (9 steps) on 16 vCPUs (AMD EPYC), summing to 4.2 min.", "r²SCAN+rVV10 single point with band energies, 2 runs (54 atoms, 12 k-points, cell with vacuum): 26 s (bands at 10 k-points) and 42 s (bands at 29 k-points) on 16 vCPUs (AMD EPYC).", "HSE06 single point with band energies, 2 runs (54 atoms): 32 s (12 k-points, bands at 2 k-points) and 51 s (4 k-points, bands at 3 k-points, cell with vacuum) on 32 vCPUs (AMD EPYC).", "Together these used 2.7 vCPU-hours."]}}